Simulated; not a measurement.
{"formula": "MnFe14Ga", "space_group": "Cmmm", "property": "relaxed structure and formation energy", "method": {"name": "r²SCAN", "program": "dft", "known_error": "On magnetic metals in our tests, it missed measured formation enthalpies by 0.08 eV per atom and volumes by 2% on average. Its competing phases and elements may have used one too. Put on one zero, their energies agreed within 0.13 meV per atom in nine of ten, but about one magnetic run in fifty ended in another state."}, "notes": ["A learned potential took the relaxation's first steps, and DFT finished it. No distortion of lower symmetry was looked for, except any that an order of spins or orbitals brings, so the crystal may be unstable against one.", "The hull is built from a list of measured and predicted phases of these elements, in the same method. Most of those were relaxed by a learned potential and then loosely by DFT, which in a few left the potential's cell as it was.", "In our tests the cohesive energies of 22 transition metals missed by 0.4 eV per atom on average, and a compound carries its elements' errors in proportion.", "The states at the Fermi level are averaged over about 0.1 eV.", "A label such as Fe1 counts that element's sites, in the structure's order.", "The formation energy is relative to antiferromagnetic δ-Mn (lower in r²SCAN than its usual form), ferromagnetic bcc Fe and α-Ga.", "Our list of phases has no other structure of this formula, so none was compared.", "r²SCAN puts the magnetic metals Cr, Fe and Co too low in energy beside many of their compounds, so one that has been made can seem unstable, most of all where that element is among its competing phases. In our tests, the formation energies of CoSb, Co₂P, Zr₂Co, HfCo₂, FeGe, FeSi and Cr₃Si lay about 0.1 to 0.2 eV per atom above measured ones, but those of Pt's alloys with Cr or Fe (CrPt₃, FePt, FePt₃ and Fe₃Pt) lay about as far below.", "r²SCAN can give a metal moments that are too large, or that the real one lacks, and can choose the wrong order."], "values": {"formation_energy_eV_per_atom": 0.0, "energy_above_hull_meV_per_atom": 37, "cohesive_energy_eV_per_atom": 4.46, "band_gap_eV": 0.0, "states_at_fermi_level_per_eV_per_atom": 0.71, "unenhanced_sommerfeld_coefficient_mJ_per_K2_per_mol_of_atoms": 1.68, "density_g_per_cm3": 7.87, "volume_Å3_per_atom": 11.96, "magnetic_order": "ferromagnetic", "kind_of_order_is_decided_in_this_method": true, "net_moment_μB_per_formula_unit": 39.62, "dimensions_of_bonding": 3, "is_polar": false, "nearest_neighbours_Å": {"Fe–Fe": 2.44, "Fe–Ga": 2.5, "Mn–Fe": 2.5}, "neighbours": {"Mn": "12 Fe (4 at 2.50, 4 at 2.54 and 4 at 2.85 Å) and 2 Ga at 2.89 Å", "Fe1, Fe2 and Fe4": "14 Fe (8 at 2.44 to 2.51 and 6 at 2.83 to 2.90 Å)", "Fe3": "10 Fe (4 at 2.47, 2 at 2.89 and 4 at 2.92 Å), 2 Mn at 2.50 Å and 2 Ga at 2.50 Å", "Fe5": "12 Fe (8 at 2.47 to 2.51 and 4 at 2.88 to 2.90 Å), 1 Mn at 2.85 Å and 1 Ga at 2.87 Å", "Fe6": "12 Fe (6 at 2.44 to 2.51 and 6 at 2.83 to 2.92 Å), 1 Ga at 2.54 Å and 1 Mn at 2.54 Å", "Ga": "12 Fe (4 at 2.50, 4 at 2.54 and 4 at 2.87 Å) and 2 Mn at 2.89 Å"}, "lowest_mixture_of_other_formulas": [{"formula": "Fe", "share_of_atoms": 0.667}, {"formula": "Fe5Ga", "space_group": "C2/m", "share_of_atoms": 0.25, "formation_energy_eV_per_atom": -0.09, "structure_is_by_analogy": true}, {"formula": "Mn3Ga", "space_group": "I4/mmm", "share_of_atoms": 0.083, "formation_energy_eV_per_atom": -0.172, "structure_is_from": "the Materials Project"}], "energy_above_that_mixture_meV_per_atom": 37}, "structure": {"cell": {"a": 5.783, "b": 8.156, "c": 8.11}, "sites": [["Mn", "2a", 0, 0, 0], ["Fe", "2c", 0.5, 0, 0.5], ["Fe", "2d", 0, 0, 0.5], ["Fe", "4e", 0.25, 0.25, 0], ["Fe", "4f", 0.25, 0.25, 0.5], ["Fe", "8n", 0, 0.2484, 0.2476], ["Fe", "8o", 0.2501, 0, 0.2579], ["Ga", "2b", 0.5, 0, 0]], "relaxed_in": "r²SCAN", "before_relaxation": {"source": "a calculated one from the Alexandria database", "space_group": "Cmmm", "cell": {"a": 5.697, "b": 8.05, "c": 8.064}, "sites": [["Mn", "2a", 0, 0, 0], ["Fe", "2c", 0.5, 0, 0.5], ["Fe", "2d", 0, 0, 0.5], ["Fe", "4e", 0.25, 0.25, 0], ["Fe", "4f", 0.25, 0.25, 0.5], ["Fe", "8n", 0, 0.2516, 0.2492], ["Fe", "8o", 0.2455, 0, 0.2535], ["Ga", "2b", 0.5, 0, 0]]}}, "notes_on_the_results": {"notes": ["The relaxed crystal is itself among the listed phases, one from Alexandria."]}, "run_times": {"relaxation_and_ground_state": ["r²SCAN single point, 36 runs (spin-polarised): from 18 s (16 atoms, 256 k-points, light settings) to 2.6 min (32 atoms, 128 k-points, light settings) on 4 vCPUs, summing to 32 min.", "r²SCAN single point, 3 runs (spin-polarised): from 39 s (16 atoms, 1,152 k-points) to 55 s (16 atoms, 1,024 k-points) on 16 vCPUs (AMD EPYC), summing to 2.4 min.", "r²SCAN relaxation, 4 runs (16 atoms, spin-polarised): from 56 s (240 k-points, 7 steps) to 2.8 min (240 k-points, 11 steps) on 4 vCPUs, summing to 8.4 min.", "r²SCAN relaxation (16 atoms, 1,152 k-points, spin-polarised, 6 steps): 1.7 min on 16 vCPUs (AMD EPYC).", "r²SCAN single point, with its SCF unconverged, 2 runs (16 atoms, 256 k-points, spin-polarised, light settings): 4.0 to 8.8 min each on 4 vCPUs.", "r²SCAN single point, 2 runs (16 atoms, 256 k-points, spin-polarised, light settings): 2.7 to 8.7 min each on 16 vCPUs.", "r²SCAN single point, 3 runs (16 atoms, 256 k-points, spin-polarised, light settings): 2.2 to 5.8 min each on 4 vCPUs (Intel Xeon), summing to 13 min.", "r²SCAN single point with band energies (16 atoms, 1,024 k-points, bands at 193 k-points, spin-polarised): 54 s on 16 vCPUs (AMD EPYC 9R45).", "Together these used 8.8 vCPU-hours."]}}